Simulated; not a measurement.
{"formula": "Au7Sn", "space_group": "C2/m", "property": "electric field gradients and quadrupole couplings", "method": {"name": "r²SCAN", "program": "dft", "known_error": "These runs use's own PAW data, which differ from the ground state's."}, "notes": ["The gradients are for atoms at rest. Vzz is the tensor's principal value of largest size. A coupling is the size of eQVzz/h, for the isotope's tabulated quadrupole moment Q (Stone, IAEA, INDC(NDS)-0833, 2021). A site's number counts its element's sites in the structure's order.", "Spin–orbit coupling is left out, which can move the gradients at and beside Au and Sn. In our tests it moved some heavy elements' by next to nothing, and Bi's in Bi₂Se₃ by over half."], "caution": "Some of these results are doubtful; see the notes after them.", "structure": {"cell": {"a": 9.425, "b": 4.186, "c": 8.19, "beta": 115.54}, "sites": [["Au", "2a", 0, 0, 0], ["Au", "4i", 0.2456, 0, 0.3691], ["Au", "4i", 0.2522, 0, 0.8788], ["Au", "4i", 0.4996, 0, 0.2472], ["Sn", "2c", 0, 0, 0.5]], "relaxed_in": "r²SCAN", "starting_structure": "a calculated one from the Alexandria database"}, "values": {"sites": {"Au1": {"Vzz_1e21_V_per_m2": 2.45, "asymmetry": 0.62, "Vzz_axis": "at 47° to its shortest bond (to Au)", "isotope": "197Au", "quadrupole_coupling_size_MHz": 32.4, "highest_NQR_line_MHz": 17.2}, "Au2": {"Vzz_1e21_V_per_m2": 4.96, "asymmetry": 0.79, "Vzz_axis": "at 64° to its shortest bond (to Au)", "isotope": "197Au", "quadrupole_coupling_size_MHz": 65.6, "highest_NQR_line_MHz": 36.1}, "Au3": {"Vzz_1e21_V_per_m2": 4.69, "asymmetry": 0.26, "Vzz_axis": "along its bonds to Au and Sn", "isotope": "197Au", "quadrupole_coupling_size_MHz": 62.1, "highest_NQR_line_MHz": 31.4}, "Au4": {"Vzz_1e21_V_per_m2": -5.48, "asymmetry": 0.14, "Vzz_axis": "at 49° to its shortest bond (to Au)", "isotope": "197Au", "quadrupole_coupling_size_MHz": 72.4, "highest_NQR_line_MHz": 36.3}, "Sn": {"Vzz_1e21_V_per_m2": 2.33, "asymmetry": 0.75}}}, "ground_state": {"method": "r²SCAN", "program": "dft", "energy_above_hull_meV_per_atom": 40, "magnetic_order": "none"}, "notes_on_the_results": {"notes": ["At Au1, a coarser mesh of k-points changes the gradient by 5%.", "By Löwdin's projections in the DFT code, Au2's d orbitals hold 9.74 electrons, and dxy + dx²−y² − (dxz + dyz)/2 − dz² is +0.02, with z along the axis of Vzz; Au3's d orbitals hold 9.77 electrons, and dxy + dx²−y² − (dxz + dyz)/2 − dz² is +0.02, with z along the axis of Vzz; Au4's d orbitals hold 9.75 electrons, and dxy + dx²−y² − (dxz + dyz)/2 − dz² is −0.02, with z along the axis of Vzz. These counts move charge from anions to cations, so they compare only between sites with like neighbours, and to about 0.03 electron. A positive imbalance makes Vzz more positive, but uneven p orbitals, which aren't counted, often outweigh it.", "The gradient at Au1, Au2, Au3 and Au4 is less sure than the known error says. Those of linear gold(I) were 11 to 38% too small, and those of square-planar gold(III) up to 1.9 mm/s off, most of all where the measured one is near zero.", "At Sn, a coarser mesh of k-points may change the gradient by up to a quarter, or by 0.04 × 10²¹ V/m² where it is small.", "The remaining notes are on the crystal's structure and ground state.", "The crystal's relaxation began in space group P-1 with 8 atoms in the primitive cell, and ended within 0.03 Å of the higher symmetry of space group C2/m."]}, "run_times": {"this_property": ["r²SCAN single point with electric field gradients (8 atoms, 2,880 k-points): 2.0 min on 16 vCPUs (Intel Xeon).", "r²SCAN single point with electric field gradients on a coarser k-mesh as a check (8 atoms, 1,320 k-points): 3.1 min on 16 vCPUs (Intel Xeon).", "r²SCAN single point (8 atoms, 600 k-points): 21 s on 16 vCPUs (AMD EPYC).", "Together these used 87 vCPU-minutes."]}}